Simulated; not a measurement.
{"formula": "CH4N8O4", "space_group": "Pc", "property": "relaxed structure and formation energy", "method": {"name": "r²SCAN+rVV10", "program": "dft", "known_error": "On molecular and organic crystals with hydrogen in our tests, none with a Hubbard U, it put 14 formation energies 0.1 eV per atom below their measured enthalpies, and made volumes 5% too small, on average. Its competing phases and elements may have used any of our builds. Put on one zero, their energies agreed within 0.13 meV per atom in nine of ten, but about one magnetic run in fifty ended in another state."}, "notes": ["The hull is built from a list of measured and predicted phases of these elements, in the same method. Most of those were relaxed by a learned potential and then loosely by DFT, which in a few left the potential's cell as it was.", "The formation energy leaves out zero-point energy, which matters with so much hydrogen, and in our tests those of compounds rich in N–H bonds lay 0.06 to 0.19 eV per atom below their measured enthalpies.", "The cohesive energy is relative to free atoms, and not to free molecules.", "An organic compound can lie far above the hull and still keep, since its bonds change only over high barriers.", "The groups are judged by their atoms' distances, and leave out bonds to metals.", "A label such as H1 counts that element's sites, in the structure's order.", "The formation energy is relative to graphite, H₂ molecules, O₂ molecules and N₂ molecules.", "Our list of phases has no other structure of this formula, so none was compared.", "In a crystal of molecules, the gap in r²SCAN+rVV10 was typically 35 to 45% narrower than by G₀W₀ in our tests."], "values": {"formation_energy_eV_per_atom": -0.069, "energy_above_hull_meV_per_atom": 574, "cohesive_energy_eV_per_atom": 4.0, "band_gap_eV": 3.08, "gap_is_direct": false, "least_direct_gap_eV": 3.1, "density_g_per_cm3": 1.94, "volume_Å3_per_atom": 9.69, "magnetic_order": "none", "covalent_groups_of_non_metals_per_formula_unit": {"CH4N5": 1, "N3O4": 1}, "dimensions_of_bonding": 0, "is_polar": true, "nearest_neighbours_Å": {"H–N": 1.01, "O–N": 1.22, "N–N": 1.27, "C–N": 1.31}, "neighbours": {"C": "3 N (1 at 1.31, 1 at 1.34 and 1 at 1.35 Å)", "H1 and H3": "1 N at 1.02 to 1.03 Å, facing 1 O at 1.80 to 1.91 Å (N–H···O 154 to 159°)", "H2 and H4": "1 N at 1.01 to 1.02 Å, facing 1 O at 2.10 to 2.17 Å (N–H···O 119 to 134°)", "O1, O2, O3 and O4": "1 N at 1.22 to 1.25 Å", "N1 and N3": "2 O at 1.22 to 1.25 Å and 1 N at 1.35 to 1.37 Å", "N2": "2 H at 1.01 and 1.02 Å (119° apart) and 1 C at 1.31 Å", "N4, N5 and N7": "2 N at 1.27 to 1.37 Å (108 to 116° apart)", "N6 and N8": "1 H at 1.02 to 1.03 Å, 1 C at 1.34 to 1.35 Å and 1 N at 1.35 Å (C–N–N 110°)"}, "lowest_mixture_of_other_formulas": [{"formula": "N2", "space_group": "P4_2/mnm", "share_of_atoms": 0.471, "formation_energy_eV_per_atom": -0.047, "structure_is_from": "the Materials Project"}, {"formula": "H2O", "space_group": "R-3", "share_of_atoms": 0.353, "formation_energy_eV_per_atom": -1.067, "structure_is_from": "the Materials Project"}, {"formula": "CO2", "space_group": "Pa-3", "share_of_atoms": 0.176, "formation_energy_eV_per_atom": -1.384, "structure_is_from": "the Materials Project"}], "energy_above_that_mixture_meV_per_atom": 574}, "measured": ["Measured at 200 K: a = 4.628 Å, b = 9.458 Å, c = 9.007 Å and β = 119.34° (Dalton Transactions, 2009; COD 7000350). The relaxed volume is 4.2% smaller. In the measured cell, the relaxed fractional coordinates put every atom but H within 0.08 Å of its measured place, and every H within 0.25 Å. A measured place of H is often rough, above all where it was found with X-rays, which hardly see H and put it too near the atom that it is bonded to.", "Measured: volume 10.11 Å³/atom (200 K, diffraction)."], "structure": {"cell": {"a": 4.507, "b": 9.402, "c": 8.915, "beta": 119.33}, "sites": [["C", "2a", 0.0002, 0.2215, 0.0004], ["H", "2a", 0.0944, 0.1989, 0.2624], ["H", "2a", 0.1575, 0.3688, 0.8872], ["H", "2a", 0.3044, 0.3913, 0.1081], ["H", "2a", 0.7535, 0.1334, 0.7462], ["O", "2a", 0.1074, 0.2334, 0.6802], ["O", "2a", 0.2627, 0.1877, 0.491], ["O", "2a", 0.3929, 0.4661, 0.3255], ["O", "2a", 0.7174, 0.4475, 0.601], ["N", "2a", 0.0737, 0.2501, 0.5364], ["N", "2a", 0.168, 0.3346, 0.9976], ["N", "2a", 0.6438, 0.4154, 0.454], ["N", "2a", 0.6733, 0.0299, 0.9266], ["N", "2a", 0.7773, 0.0514, 0.085], ["N", "2a", 0.8077, 0.132, 0.8713], ["N", "2a", 0.8288, 0.3277, 0.4075], ["N", "2a", 0.9798, 0.1678, 0.135]], "relaxed_in": "r²SCAN+rVV10", "before_relaxation": {"source": "a measured one from the Crystallography Open Database", "space_group": "Pc", "cell": {"a": 4.628, "b": 9.458, "c": 9.007, "beta": 119.34}, "sites": [["C", "2a", 0, 0.2242, 0], ["H", "2a", 0.0799, 0.199, 0.2327], ["H", "2a", 0.1469, 0.359, 0.8937], ["H", "2a", 0.2929, 0.383, 0.0937], ["H", "2a", 0.7809, 0.136, 0.7707], ["O", "2a", 0.1022, 0.2329, 0.6786], ["O", "2a", 0.257, 0.1867, 0.4928], ["O", "2a", 0.4029, 0.4608, 0.3286], ["O", "2a", 0.7311, 0.4466, 0.5999], ["N", "2a", 0.0695, 0.2482, 0.5359], ["N", "2a", 0.1683, 0.3338, 0.9956], ["N", "2a", 0.6516, 0.4126, 0.4545], ["N", "2a", 0.6721, 0.0361, 0.9299], ["N", "2a", 0.777, 0.0589, 0.0867], ["N", "2a", 0.8081, 0.136, 0.874], ["N", "2a", 0.8301, 0.3239, 0.407], ["N", "2a", 0.9815, 0.1735, 0.133]]}}, "notes_on_the_results": {"notes": ["DFT reaches this structure both by itself and after a learned potential has taken the relaxation's first steps. No distortion of lower symmetry was looked for, except any that an order of spins or orbitals brings, so the crystal may be unstable against one.", "The strongest bonds, judged by their lengths, form separate CH₄N₅ and N₃O₄ groups, and the shortest contact between those is H–O at 1.80 Å. Between atoms other than H it is O–N at 2.79 Å.", "The relaxed crystal is itself among the listed phases, and the Materials Project or the COD lists a sample in its space group.", "No moments survive from a start with parallel spins.", "The band gap is indirect, from the zone-boundary point k = (0.5, 0.5, 0) to the zone-boundary point k = (0.5, 0, 0). The least direct gap lies at a point near k = (0.5, 0.17, 0). Here k is in the reciprocal axes of the conventional cell."]}, "run_times": {"relaxation_and_ground_state": ["The learned potential PET-MAD, first guess at the structure, which DFT may not use (34 atoms): 22 s on 4 vCPUs (AMD EPYC).", "r²SCAN+rVV10 single point, 2 runs (34 atoms, 36 k-points, spin-polarised): 13 to 14 s each on 16 vCPUs (Intel Xeon).", "r²SCAN+rVV10 relaxation, 4 runs (34 atoms): from 12 s (24 k-points, 7 steps) to 41 s (36 k-points, 14 steps) on 16 vCPUs, summing to 1.7 min.", "r²SCAN+rVV10 single point with band energies, 3 runs (34 atoms, 36 k-points): from 12 s (bands at 15 k-points) to 29 s (bands at 92 k-points) on 16 vCPUs (Intel Xeon), summing to 54 s.", "Together these used 51 vCPU-minutes."]}}